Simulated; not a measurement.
{"formula": "CsTlCuF6", "space_group": "Imma", "property": "band gap", "method": {"name": "HSE06, without phonons or spin–orbit coupling, but for the values that name the coupling", "program": "dft", "known_error": "In our tests on 44 magnetic insulators of 3d metals, HSE06 missed the measured gap, mostly an edge of absorption, by 0.7 eV on average, and was usually too wide."}, "notes": ["Whether the gap is direct is judged in the zone of the magnetic cell, which is twice as large as the crystal's primitive cell and folds its bands.", "Excitations within a partly filled d shell can absorb light far below this gap.", "That is with the moments along c, and is only an estimate, since a magnet's band edges may be other states in the two methods.", "The remaining notes are on the crystal's structure and ground state.", "r²SCAN can choose the wrong magnetic order, or give one to a crystal that really has none."], "structure": {"cell": {"a": 7.3, "b": 8.008, "c": 10.919}, "sites": [["Cs", "4e", 0, 0.25, 0.5866], ["Tl", "4a", 0, 0, 0], ["Cu", "4c", 0.25, 0.25, 0.25], ["F", "4e", 0, 0.25, 0.2841], ["F", "4e", 0, 0.25, 0.9084], ["F", "16j", 0.2243, 0.0671, 0.1174]], "relaxed_in": "r²SCAN", "starting_structure": "a calculated one from the Materials Project"}, "values": {"band_gap_eV": 3.14, "gap_type": "direct", "least_direct_gap_eV": 3.14, "band_gap_with_spin_orbit_eV": 3.14, "sizes_of_the_largest_moments_within_atomic_spheres_μB": {"Cu": 0.83}}, "ground_state": {"method": "r²SCAN", "program": "dft", "energy_above_hull_meV_per_atom": 12, "band_gap_eV": 0.74, "band_gap_with_spin_orbit_eV": 0.74, "magnetic_order": "antiferromagnetic"}, "notes_on_the_results": {"notes": ["Spin–orbit coupling doesn't change the gap in r²SCAN on this structure, and so is taken not to change HSE06's."]}, "run_times": {"this_property": ["HSE06 single point with band energies (36 atoms, 18 k-points, bands at 6 k-points, spin-polarised): 79 s on 32 vCPUs (Intel Xeon)."]}}